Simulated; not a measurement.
{"formula": "CdTcO4", "space_group": "C2/c", "property": "magnetic ordering temperature, exchange couplings and magnons", "method": {"name": "r²SCAN linear response, with a classical Monte Carlo", "program": "The DFT code and UppASD 6.0.2", "known_error": "On insulators it came within a fifth of the measured ordering temperature for 10 of 16 in our first test, but within a quarter for only 3 of 11 in a second, where it gave 0.5 to 5 times the measured one."}, "notes": ["These values belong to the calculated collinear order, which may well not be the real one, and another order would have others.", "The spins are turned slightly, with all the electrons free to relax, and the energy is mapped on E = −Σ J e·e over pairs of unit vectors, so a positive J favours parallel spins.", "The response is on a k-mesh of 105 points, with 252 empty bands and a smearing of 0.05 eV.", "The model leaves out anisotropy, which can hold a collinear order against a small gain.", "The Curie–Weiss temperature is much rougher than an ordering temperature, and can have the wrong sign where couplings compete.", "A coupling's neighbours are the number of such pairs that an atom of its first site has, on average.", "With the same couplings, quantum spins S would have mean-field and Curie–Weiss temperatures (S + 1)/S times as large as these classical ones.", "The remaining notes are on the crystal's structure and ground state.", "r²SCAN can choose the wrong magnetic order, or give one to a crystal that really has none."], "caution": "Some of these results are doubtful; see the notes after them.", "structure": {"cell": {"a": 6.991, "b": 11.345, "c": 4.96, "beta": 131.66}, "sites": [["Cd", "4e", 0, 0.132, 0.25], ["Tc", "4e", 0, 0.6057, 0.25], ["O", "8f", 0.1541, 0.2995, 0.6612], ["O", "8f", 0.2376, 0.4619, 0.1837]], "relaxed_in": "r²SCAN", "starting_structure": "a calculated one from the Open Quantum Materials Database"}, "values": {"neel_temperature_K": null, "mean_field_temperature_K": null, "curie_weiss_temperature_K": -160, "model_keeps_the_order": false, "magnon_bandwidth_meV": null, "mean_spins_with_what_they_induce_μB": {"Tc": 0.78}, "chief_couplings": [{"pair": "Tc–Tc", "distance_Å": 3.45, "neighbours": 2, "spins": "opposed", "J_meV": 0.7}, {"pair": "Tc–Tc", "distance_Å": 4.19, "neighbours": 2, "spins": "opposed", "J_meV": -17.4}, {"pair": "Tc–Tc", "distance_Å": 4.96, "neighbours": 2, "spins": "parallel", "J_meV": -1.6}, {"pair": "Tc–Tc", "distance_Å": 5.23, "neighbours": 2, "spins": "parallel", "J_meV": -1.8}, {"pair": "Tc–Tc", "distance_Å": 6.37, "neighbours": 2, "spins": "opposed", "J_meV": -1.6}]}, "ground_state": {"method": "r²SCAN", "program": "dft", "energy_above_hull_meV_per_atom": 11, "magnetic_order": "antiferromagnetic", "kind_of_order_is_decided_in_this_method": false}, "notes_on_the_results": {"notes": ["In this calculation it is an insulator, with a gap of 0.40 eV. That is judged on a k-mesh, between whose points so narrow a gap may close.", "All of one atom's couplings add up to: Tc +31.8 meV. In such a sum each counts as positive where it favours this order. The model fades them out between 7 and 14 Å, and each sum is of the faded ones, though the chief couplings are given whole. In the model, parallel spins lie 37 meV per spin above this order, with the structure held.", "Cooled in UppASD, the model ends in another collinear order, 0.70 meV per spin below this order. That gain is 4.2% of the cooled state's energy. In that state the Tc–Tc pairs at 3.45 Å that are opposed in this order have a mean cosine of +1.00, and the Tc–Tc pairs at 6.66 Å that are parallel in this order have a mean cosine of −1.00.", "In a classical Monte Carlo (UppASD) the cooled state orders at 35 K, against 128 K in mean field. Since that state isn't the collinear order that was calculated, neither of its temperatures is given as a value.", "The remaining notes are on the crystal's structure and ground state.", "The crystal's relaxation began in space group I4_1/a with 12 atoms in the primitive cell, and didn't keep that symmetry.", "The magnetic order is undecided, since the states that were compared may fill their orbitals differently.", "Without a U, the gap in r²SCAN of a compound with moments on an open d shell can be several times too narrow."]}, "run_times": {"this_property": ["r²SCAN single point (24 atoms, 60 k-points, spin-polarised, light settings): 21 s on 16 vCPUs (Intel Xeon).", "r²SCAN single point with exchange couplings (24 atoms, 105 k-points, spin-polarised): 40 min on 16 vCPUs (Intel Xeon).", "UppASD, classical Heisenberg Monte Carlo temperature scan with the model's ground state (4 spins and 312 couplings per cell, supercells of some thousands of spins): 26 s on 16 vCPUs (Intel Xeon).", "Together these used 11 vCPU-hours."]}}